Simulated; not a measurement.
{"formula": "Pd7Ag3", "space_group": "C2/m", "property": "magnetic ground state among collinear orders", "method": {"name": "r²SCAN", "program": "dft", "known_error": "On metals with no moment on V to Ni or in an f shell in our tests, it told rightly whether a magnet has a net moment or is an antiferromagnet in 4 of 7, gave moments to 7 of 18 that have no magnetic order, and made weak magnets' moments several times too large. Its competing phases and elements may have used any of our builds. Put on one zero, their energies agreed within 0.13 meV per atom in nine of ten, but about one magnetic run in fifty ended in another state."}, "notes": ["The moments are spins alone, and a site's is that within a sphere whose radius is about 0.4 of its atom's shortest bond.", "A label such as Pd1 counts that element's sites, in the structure's order."], "caution": "Some of these results are doubtful; see the notes after them.", "values": {"magnetic_order": "ferromagnetic", "kind_of_order_is_decided_in_this_method": false, "net_moment_μB_per_formula_unit": 0.87, "magnetisation_T": 0.065, "site_moments_μB": {"Pd1": 0.16, "Pd2": 0.1, "Pd3": 0.16, "Pd4": 0.11}, "spin_polarisation_at_fermi_level_percent": -13, "list_of_orders": [{"order": "parallel spins", "energy_meV_per_magnetic_atom": 0}, {"order": "no moments", "energy_meV_per_magnetic_atom": 0.8}]}, "structure": {"cell": {"a": 14.369, "b": 3.917, "c": 5.623, "beta": 100.52}, "sites": [["Pd", "2a", 0, 0, 0], ["Pd", "4i", 0.1994, 0, 0.5952], ["Pd", "4i", 0.4002, 0, 0.703], ["Pd", "4i", 0.4008, 0, 0.204], ["Ag", "2c", 0, 0, 0.5], ["Ag", "4i", 0.1994, 0, 0.0988]], "relaxed_in": "r²SCAN", "starting_structure": "a calculated one from the Alexandria database"}, "ground_state": {"method": "r²SCAN", "program": "dft", "energy_above_hull_meV_per_atom": 13}, "notes_on_the_results": {"notes": ["By their coarse meshes of k-points, the list's energies can be several meV off.", "The polarisation is averaged over about 0.1 eV, and is negative since it favours the minority spin.", "The magnetic order is undecided, since the lowest states are too close to rank with confidence. One of them has no moments, and the values are for another. DFT often gives a metal weak moments that the real one lacks, so this one's may not be real.", "No state is clearly lower than this one, of those found from 14 collinear starts. The list's distances and energies, per Pd, are from rougher runs with fewer k-points, on the structure relaxed from parallel spins. With the full k-points, and relaxed only where that promised a gain, the best other state lies 0.7 meV per Pd higher. One rougher run, whose opposed spins are slight within the atomic spheres, ended 0.5 meV per Pd above parallel spins, and isn't counted among the other states."]}}